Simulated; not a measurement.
{"formula": "Nb2O2(Se2O5)(SeO3)2", "space_group": "Pc", "property": "dielectric response", "method": {"name": "r²SCAN perturbation theory, at 0 K", "program": "dft", "known_error": "In our tests against measurements, in r²SCAN, electronic permittivities under 5, in transition metals' compounds, were typically 10% off (4 crystals), and static ones under 20 were 4% off (85, mostly measured at room temperature)."}, "notes": ["The indices and the reflectance, at normal incidence, hold well below the gap and above the vibrations, and the polarisability is by Clausius and Mossotti's relation. A single permittivity is a mean over directions, and the single index and the reflectance follow from the mean electronic permittivity. The principal indices are listed lowest first, and the birefringence is their spread.", "Tensors have x along a and y in the plane of a and b, and a Born tensor is that of the atom at its site's listed position, with a row for each direction of the field. An element's sites are numbered in the structure's order.", "The listed frequencies are harmonic, at Γ and transverse, with each degenerate set given once. Stability away from Γ wasn't calculated.", "The static permittivity is for a cell that keeps its shape, so it leaves out any part from a piezoelectric strain.", "The remaining notes are on the crystal's structure and ground state.", "The gap in r²SCAN is typically 20 to 30% too narrow, by our tests."], "structure": {"cell": {"a": 11.461, "b": 6.724, "c": 7.59, "beta": 108.95}, "sites": [["Nb", "2a", 0, 0.0043, 0], ["Nb", "2a", 0.3496, 0.4932, 0.8893], ["Se", "2a", 0.0126, 0.4442, 0.7393], ["Se", "2a", 0.336, 0.0567, 0.1524], ["Se", "2a", 0.6613, 0.4824, 0.4333], ["Se", "2a", 0.6739, 0.0709, 0.7794], ["O", "2a", 0.0034, 0.0781, 0.2282], ["O", "2a", 0.011, 0.2871, 0.5592], ["O", "2a", 0.168, 0.4784, 0.8323], ["O", "2a", 0.1828, 0.0144, 0.0538], ["O", "2a", 0.3327, 0.2156, 0.3279], ["O", "2a", 0.3552, 0.4212, 0.6647], ["O", "2a", 0.3595, 0.2133, 0.9899], ["O", "2a", 0.5305, 0.4727, 0.5034], ["O", "2a", 0.5879, 0.0995, 0.3288], ["O", "2a", 0.6775, 0.246, 0.964], ["O", "2a", 0.7669, 0.4157, 0.626], ["O", "2a", 0.8205, 0.0212, 0.3891], ["O", "2a", 0.9921, 0.287, 0.9028]], "relaxed_in": "r²SCAN", "starting_structure": "a calculated one from the Materials Project"}, "values": {"static_permittivity": 15.3, "electronic_permittivity": 4.2, "ionic_permittivity": 11.1, "refractive_index": 2.05, "principal_refractive_indices": [1.99, 2.035, 2.122], "birefringence": 0.132, "reflectance_below_the_gap": 0.118, "electronic_polarisability_Å3_per_formula_unit": 34.1, "static_permittivity_tensor": [[19.3, 0, 0.5], [0, 12.0, 0], [0.5, 0, 14.7]], "electronic_permittivity_tensor": [[4.49, 0, 0.05], [0, 3.96, 0], [0.05, 0, 4.15]], "born_charges_e": [{"site": "Nb1", "mean": 7.17, "tensor": [[7.61, 0.76, -0.12], [0.58, 5.88, -0.5], [-0.1, -1.09, 8.01]]}, {"site": "Nb2", "mean": 7.21, "tensor": [[7.82, 0.82, -0.22], [0.84, 5.94, -0.41], [-0.26, -1.14, 7.87]]}, {"site": "Se1", "mean": 4.04, "tensor": [[4.59, 0.89, 0.34], [0.6, 3.36, 0.7], [0.04, 0.14, 4.15]]}, {"site": "Se2", "mean": 3.94, "tensor": [[4.29, 1.01, 0.35], [0.64, 3.37, 0.59], [0, 0.18, 4.16]]}, {"site": "Se3", "mean": 3.55, "tensor": [[4.03, 0.37, 0.24], [-0.04, 4.32, -0.14], [0.58, -0.58, 2.29]]}, {"site": "Se4", "mean": 3.43, "tensor": [[4.29, -0.36, 0.11], [0.27, 3.67, 1.02], [0.38, 0.26, 2.32]]}, {"site": "O1", "mean": -2.55, "tensor": [[-1.42, 0.03, 1.29], [-0.09, -1.12, 0.22], [1.36, -0.24, -5.12]]}, {"site": "O2", "mean": -2.32, "tensor": [[-1.0, -0.04, 0.02], [0.33, -3.67, -1.03], [0.48, -1.93, -2.29]]}, {"site": "O3", "mean": -2.41, "tensor": [[-4.93, -0.18, -1.23], [-1.55, -1.0, -0.53], [-1.12, 0.09, -1.29]]}, {"site": "O4", "mean": -2.35, "tensor": [[-4.71, -0.21, -1.21], [-1.49, -1.01, -0.55], [-1.14, 0.06, -1.32]]}, {"site": "O5", "mean": -2.29, "tensor": [[-0.97, -0.04, 0.02], [0.32, -3.62, -0.99], [0.46, -1.96, -2.27]]}, {"site": "O6", "mean": -2.57, "tensor": [[-1.59, 0.06, 1.53], [-0.05, -1.12, 0.13], [1.44, -0.19, -5.0]]}, {"site": "O7", "mean": -2.26, "tensor": [[-1.38, -1.38, 0.97], [-0.37, -3.02, 0.99], [0.49, 1.9, -2.38]]}, {"site": "O8", "mean": -2.54, "tensor": [[-5.38, 0.43, -0.44], [0.01, -0.91, 0.08], [-0.99, 0.09, -1.31]]}, {"site": "O9", "mean": -1.72, "tensor": [[-2.04, 0.91, 0.19], [0.93, -2.2, -0.46], [-0.46, 0.16, -0.91]]}, {"site": "O10", "mean": -1.9, "tensor": [[-0.87, 1.15, 0.51], [0.46, -3.8, -0.96], [0.18, -0.61, -1.03]]}, {"site": "O11", "mean": -1.66, "tensor": [[-1.83, 0.21, -1.07], [0.45, -1.19, 0.89], [-0.49, 0.34, -1.96]]}, {"site": "O12", "mean": -2.54, "tensor": [[-5.11, -0.48, -2.19], [-0.34, -0.94, -0.22], [-1.33, -0.18, -1.57]]}, {"site": "O13", "mean": -2.23, "tensor": [[-1.39, -1.32, 0.93], [-0.34, -2.96, 0.93], [0.48, 1.89, -2.35]]}], "infrared_active_frequencies_cm-1": [30, 50, 51, 58, 58, 67, 71, 81, 81, 87, 90, 90, 95, 96, 104, 107, 111, 113, 116, 128, 143, 145, 146, 155, 157, 158, 164, 172, 174, 193, 194, 194, 199, 202, 202, 224, 225, 230, 236, 238, 240, 246, 246, 250, 256, 264, 267, 267, 272, 278, 283, 285, 288, 300, 303, 306, 307, 308, 319, 324, 330, 331, 331, 339, 343, 356, 361, 365, 371, 373, 380, 387, 394, 412, 415, 419, 431, 434, 437, 440, 446, 462, 473, 502, 515, 533, 549, 603, 611, 621, 634, 645, 654, 658, 669, 684, 686, 723, 750, 761, 857, 867, 872, 895, 910, 911, 917, 930, 940, 965, 974], "permittivity_that_each_adds": [0.08, 0.42, 0.04, 0.03, 0.02, 0.02, 0.0, 0.13, 0.01, 0.05, 0.01, 0.01, 0.02, 0.0, 0.06, 0.16, 0.01, 0.0, 0.01, 0.0, 0.0, 0.27, 0.01, 0.04, 0.06, 0.01, 0.09, 0.03, 0.0, 0.15, 0.0, 0.36, 0.0, 0.15, 1.12, 0.18, 0.01, 0.2, 0.13, 0.01, 0.05, 0.28, 0.08, 1.0, 0.02, 0.48, 0.02, 0.24, 0.22, 0.03, 0.16, 0.01, 0.03, 0.28, 0.0, 0.35, 0.01, 0.01, 0.25, 0.05, 0.06, 0.02, 0.02, 0.3, 0.14, 0.0, 0.0, 0.02, 0.0, 0.1, 0.01, 0.07, 0.01, 0.07, 0.04, 0.0, 0.0, 0.05, 0.01, 0.0, 0.03, 0.09, 0.0, 0.17, 0.16, 0.19, 0.0, 0.01, 0.68, 0.21, 0.03, 0.0, 0.05, 0.25, 0.13, 0.51, 0.06, 0.0, 0.0, 0.03, 0.06, 0.01, 0.02, 0.03, 0.0, 0.0, 0.0, 0.0, 0.01, 0.0, 0.0], "other_optical_frequencies_cm-1": [], "highest_polar_longitudinal_frequency_cm-1": 975}, "ground_state": {"method": "r²SCAN", "program": "dft", "energy_above_hull_meV_per_atom": 0, "magnetic_order": "none"}, "notes_on_the_results": {"notes": ["Of the 11.1 that the ions add to the mean permittivity, 1.12 comes from the vibration at 202 cm⁻¹ (kinetic energy 48% O and 43% Nb) and 1.00 from that at 250 cm⁻¹ (63% O and 31% Se). The lowest vibration that adds 0.1 or more is at 50 cm⁻¹ (54% Se and 39% O), and adds 0.42. The polar vibrations' mean frequency, weighted by what each adds and taken over inverse squares, is 167 cm⁻¹. That leaves out those under 50 cm⁻¹, which together add only 0.08.", "The lowest optical vibration's kinetic energy is 61% O and 35% Se, and the highest one's 94% O."]}, "run_times": {"this_property": ["r²SCAN DFPT Γ-point phonons, permittivity and Born charges with their ground state (38 atoms, 24 k-points, further k-points of its own for the field's response): 11 s on one H100 GPU."]}}